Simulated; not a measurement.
{"formula": "KI", "space_group": "Fm-3m", "property": "the optical frequencies, with the atoms that move in each", "method": {"name": "lattice dynamics at Γ, starting from the crystal as relaxed in r²SCAN", "program": "our DFT code", "run_in": "r²SCAN", "as_run": ["Our DFT code calculated the vibrations at Γ by perturbation theory in r²SCAN, for the relaxed crystal."], "in_general": "The harmonic frequencies at the zone centre of the primitive cell are calculated in the ground state's own method and magnetic order, for a metal or an insulator. They leave out the longitudinal shift, anharmonicity and the rest of the zone, so they can't show that a crystal is stable. Against 15 or more crystals' measurements, r²SCAN's and HSE06's highest frequency was typically 2 or 3% off, more if soft. Our DFT code gives the force constants, or VASP the forces on displaced atoms, from which our own scripts take them. The scripts impose the crystal's symmetry and the acoustic sum rule, and find the modes."}, "notes": ["Our DFT code calculated the vibrations at Γ by perturbation theory in r²SCAN, for the relaxed crystal."], "structure": {"cell": {"a": 7.093}, "sites": [["K", "4a", 0, 0, 0], ["I", "4b", 0.5, 0.5, 0.5]], "relaxed_in": "r²SCAN", "starting_structure": "a measured one from the Crystallography Open Database"}, "values": {"lowest_optical_vibration_at_Γ_in_cm⁻¹": 101, "highest_vibration_at_Γ_without_the_longitudinal_shift_in_cm⁻¹": 101}, "notes_on_the_results": {"notes": ["Optical vibrations at Γ in cm⁻¹: 101 (×3). Its kinetic energy is 76% K and 24% I. In a polar crystal these are the transverse frequencies.", "Each element's frequency in cm⁻¹, if one of its atoms moved in every primitive cell, all in step, with the other atoms held, as a root mean square over sites and directions: K 88 and I 49. The root mean square of all the frequencies at Γ, with the three acoustic ones as zero, is 71 cm⁻¹."]}, "run_times": {"this_calculation": ["Our DFT code, r²SCAN DFPT Γ-point phonons with their ground state (2 atoms, 5×5×5 k-mesh): 10 s on 4 vCPUs (Intel Xeon)."]}}